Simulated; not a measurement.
{"formula": "La2YScS6", "space_group": "P2_1/c", "property": "Seebeck coefficient against doping and temperature", "of": {"carriers": "holes"}, "method": {"name": "Boltzmann equation at a constant relaxation time, on r²SCAN's bands with spin–orbit coupling", "program": "The DFT code and BoltzTraP2 26.3.1", "known_error": "In our only tests with gaps over 1 eV in r²SCAN, on three oxides and TiCoSb, whose gaps reach 2.2 eV, it fell short of all 14 measured coefficients, typically by a third. Our checks add no k-points between the lines that a note describes, so a value can occasionally be off by several times what they show, above all where many bands cross near an edge, as in a supercell."}, "notes": ["Each mass is that of one parabolic band with as many holes and the same conductivity or Seebeck coefficient.", "The values without an axis are for grains of all orientations side by side. In so low a symmetry the axes are the conductivity's principal ones, which are found anew at each doping and temperature.", "While one sign of carrier conducts, the coefficient depends on how the relaxation time changes with energy, and not on its length. The second set of values has scattering in proportion to the density of states, which in doped crystals missed measurements by more, nearly always falling short, and sometimes had the wrong sign.", "Doping only moves the Fermi level in the static crystal's bands, which is crude at 10²¹ per cm³. Phonon drag and polarons are left out, and whether the crystal can be so doped or so heated isn't calculated.", "The remaining notes are on the crystal's structure and ground state.", "The gap in r²SCAN is typically 20 to 30% too narrow, by our tests."], "caution": "Some of these results are doubtful; see the notes after them.", "values": {"net_doping_per_cm3": [1e+18, 1e+19, 1e+20, 1e+21], "seebeck_coefficient_microvolt_per_K": {"300 K": [457, 264, 103, 47], "600 K": [566, 369, 190, 84], "900 K": [644, 446, 258, 116]}, "seebeck_coefficient_with_scattering_by_density_of_states_microvolt_per_K": {"300 K": [399, 207, 53, -9], "600 K": [490, 293, 110, -7], "900 K": [552, 355, 164, 14]}, "seebeck_coefficient_by_axis_microvolt_per_K": {"best conducting": {"300 K": [454, 260, 97, 28], "600 K": [551, 354, 172, 55], "900 K": [618, 421, 231, 86]}, "second": {"300 K": [464, 271, 118, 67], "600 K": [595, 400, 224, 110], "900 K": [683, 486, 297, 142]}, "third": {"300 K": [463, 270, 114, 62], "600 K": [590, 394, 218, 107], "900 K": [677, 480, 292, 140]}}, "conductivity_over_relaxation_time_1e18_per_ohm_m_s": {"300 K": [0.043, 0.43, 3.7, 21], "600 K": [0.034, 0.34, 3.1, 19], "900 K": [0.026, 0.26, 2.4, 16]}, "conductivity_over_relaxation_time_by_axis_1e18_per_ohm_m_s": {"best conducting": {"300 K": [0.09, 0.88, 7.4, 30], "600 K": [0.067, 0.66, 5.8, 27], "900 K": [0.046, 0.45, 4.1, 22]}, "second": {"300 K": [0.02, 0.2, 1.9, 17], "600 K": [0.019, 0.18, 1.8, 16], "900 K": [0.017, 0.16, 1.6, 14]}, "third": {"300 K": [0.02, 0.2, 1.8, 16], "600 K": [0.018, 0.18, 1.7, 14], "900 K": [0.015, 0.15, 1.5, 12]}}, "fermi_level_below_the_valence_band_top_eV": {"300 K": [-0.07, -0.01, 0.09, 0.29], "600 K": [-0.21, -0.09, 0.05, 0.26], "900 K": [-0.39, -0.21, -0.02, 0.22]}, "conductivity_mass_in_electron_masses": {"300 K": [0.65, 0.66, 0.77, 1.3], "600 K": [0.82, 0.83, 0.91, 1.5], "900 K": [1.1, 1.1, 1.2, 1.7]}, "seebeck_mass_in_electron_masses": {"300 K": [0.75, 0.76, 0.81, 1.6], "600 K": [0.88, 0.88, 0.95, 1.5], "900 K": [1.1, 1.1, 1.1, 1.4]}, "highest_power_factor_over_relaxation_time_1e10_W_per_m_K2_s": {"300 K": 4.6, "600 K": 14, "900 K": 23}, "doping_at_that_power_factor_per_cm3": {"300 K": 1e+21, "600 K": 7e+20, "900 K": 6e+20}, "seebeck_coefficient_at_that_power_factor_microvolt_per_K": {"300 K": 47, "600 K": 94, "900 K": 142}, "with_a_coefficient_of_at_least_100_microvolt_per_K": {"highest_power_factor_over_relaxation_time_1e10_W_per_m_K2_s": {"300 K": 4.1, "600 K": 14}, "doping_at_that_power_factor_per_cm3": {"300 K": 5e+19, "600 K": 6e+20}, "seebeck_coefficient_at_that_power_factor_microvolt_per_K": {"300 K": 139, "600 K": 101}}, "gap_of_these_bands_eV": 2.33}, "structure": {"cell": {"a": 6.696, "b": 7.32, "c": 11.844, "beta": 123.84}, "sites": [["La", "4e", 0.2849, 0.0918, 0.7512], ["Y", "2a", 0, 0, 0], ["Sc", "2d", 0.5, 0, 0.5], ["S", "4e", 0.1272, 0.0435, 0.2576], ["S", "4e", 0.2519, 0.6831, 0.0639], ["S", "4e", 0.3914, 0.1943, 0.0655]], "relaxed_in": "r²SCAN", "starting_structure": "a calculated one from the Alexandria database"}, "ground_state": {"method": "r²SCAN", "program": "dft", "energy_above_hull_meV_per_atom": 12, "magnetic_order": "none"}, "notes_on_the_results": {"notes": ["The bands have a gap of 2.33 eV, against a gap of 2.34 eV without spin–orbit coupling. r²SCAN puts empty f bands too low and filled ones too high, so these results would be unreliable if the narrow f bands of La lay near a band edge, which this calculation doesn't tell.", "Within 0.3 eV of their top, the valence bands have maxima at Γ (one valley), at Γ (one valley, 0.17 eV lower) and at Γ (one valley, 0.27 eV lower).", "The sums count the calculated bands' states within 1.2 eV of the band edges, with BoltzTraP2's limit on the Fermi function's argument (fd._FD_XMAX) set to 60. For the second set, our script finds the mean squared velocity at each energy in bins of 0.005 meV, on up to eight randomly shifted k-meshes.", "BoltzTraP2 interpolated the bands from 474 k-points that symmetry leaves distinct, and misses further points near the edges by about 1 meV. The crystal's lattice planes lie up to 9.8 Å apart, so each k-point near a band edge was put on a line of 12 across the zone, at right angles to those planes. As a check, the sums were repeated with lines of half as many, and with a Fourier series that is smoother from one line to the next, each time with other random shifts. That changes the given tables of Seebeck coefficients and conductivities by 3% or less, with a coefficient's size taken as at least 86 μV/K and at most 500.", "The highest power factor is sought among the dopings of 10¹⁷ to 10²¹ per cm³ that give the coefficient the carriers' own sign, and leave the Fermi level within 0.5 eV of the gap. At 300 K it is still rising at one of those limits. At 300 and 600 K its coefficient is under 100 μV/K in size, so the carriers' own conduction of heat would leave a poor thermoelectric."]}, "run_times": {"this_property": ["r²SCAN+SOC single point with band energies, 3 runs (20 atoms, 24 k-points): from 28 s (bands at 32 k-points) to 50 s (bands at 91 k-points) on 16 vCPUs (AMD EPYC), summing to 1.8 min.", "r²SCAN+SOC single point with band energies, 2 runs (20 atoms, 24 k-points): 2.5 min (bands at 166 k-points) and 4.8 min (bands at 167 k-points) on 16 vCPUs (Intel Xeon).", "BoltzTraP2, band interpolation and Boltzmann transport, 3 runs (20 atoms, 31 bands): from 14 s to 19 s (both of those: 474 irreducible k-points) on 4 vCPUs (AMD EPYC), summing to 47 s.", "BoltzTraP2, band interpolation and search for valleys (20 atoms, 31 bands, 147 irreducible k-points): 2 s on 4 vCPUs (Intel Xeon).", "Together these used 2.5 vCPU-hours."]}}